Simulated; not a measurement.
{"material": "Im-3m Nb(110) on P6₃/m Nb₃S₄(10-10)", "family": "joints between two conductors", "design": {"substrate": "Nb3S4", "film": "Nb", "fit": 1}, "method": "One abrupt interface between two stoichiometric slabs in vacuum, at 0 K, with the film strained to the substrate. Indices are on the axes of each space group's standard setting. Each crystal was relaxed beforehand in r²SCAN+rVV10 in VASP. The learned potential PET-MAD ranked its faces and endings, and with D3 chose the arrangement, and but for magnetic metals and some other magnets set the film's thinning and inner displacements and each slab's far face, which DFT holds as they are. r²SCAN+rVV10 in our DFT code (PAW, 480 eV, dipole correction) relaxed up to 6 Å on each side of the interface, and the same atoms of each slab alone, for up to three pairs of endings. The values are those of the pair with the highest work of separation less the cost of its two cuts, which is the potential's less what the bare slabs gain in DFT.", "check_against_measurements": {"summary": "The works were compared with published values for 30 pairs. The 6 pairs of solid elements, whose values rest on estimated surface energies, were 0.27 J/m² off (root mean square), but the 24 of a metal on a carbide, nitride or boride, mostly measured as liquid drops and then raised by 28% (the median by which the solid metals' calculated surface energies exceed their liquids' measured surface tensions), were 1.3 J/m² too high on average, and their differences hardly beat predicting none (1.15 against 1.26 J/m²). The work functions of 41 faces, nearly all of elements, were 0.31 eV off, and 0.11 eV too low on average. Works between other compounds, and the distance, are unchecked. About a fifth of the library was added after this comparison: most of its magnets, ordered alloys and semimetals, every crystal of over 24 atoms, and those with Pr, Nd or a noble gas.", "properties": {"work of separation": {"bar": "missed, with an error in a change of 1.18 J/m², against a bar of 0.45 and 1.44 for predicting no change", "least_change_taken_as_resolved": "1.45 J/m²"}, "contact potential": {"bar": "missed, with an error in a change of 0.41 eV, against a bar of 0.30 and 0.82 for predicting no change", "least_change_taken_as_resolved": "0.45 eV"}}}, "warnings": ["Nothing tests how far the two crystals would react in time, or whether this interface could be grown. Other faces, endings or oxygen contents can give very different values."], "substrate": {"formula": "Nb3S4", "space_group": "P6_3/m", "lattice_lengths_A": [9.586, 9.586, 3.385], "face": "(10-10)", "cells_in_the_ending": 1, "outer_planes_before_relaxing": "S, S₂ at 0.4 Å, Nb at 0.7 Å, Nb₂ at 1.8 Å", "on_the_relaxed_bare_face": "each element's outermost atom lies at a depth of 0.0 Å for S and 0.9 Å for Nb", "bare_work_function_eV": 5.07}, "film": {"formula": "Nb", "space_group": "Im-3m", "lattice_lengths_A": [3.294, 3.294, 3.294], "face": "(110)", "cells_in_the_ending": 1, "outer_planes_before_relaxing": "Nb, Nb at 2.3 Å", "note": "The lattice lengths are the unstrained crystal's, and the bare levels the strained film's.", "bare_work_function_eV": 4.58}, "fit": "4 cells of Nb(110) on 1 of Nb₃S₄(10-10), with [001] along [0001], in 32.4 Å² and 48 atoms; the film is strained by +2.9% and +2.8% in the plane and −4.2% along its normal", "values": {"work_of_separation_J_per_m2": 3.34, "shortest_distance_across_A": 2.5, "contact_potential_eV": -0.49}, "standard_errors": {}, "definitions": {"work_of_separation_J_per_m2": "The energy to part the interface into two relaxed slabs, with the film still strained.", "shortest_distance_across_A": "The shortest distance between an atom of the substrate and one of the film.", "contact_potential_eV": "The film's work function less the substrate's, on the bare faces that join."}, "search": ["the learned potential PET-MAD, with D3's dispersion, relaxed 32 placings of 2 pairs of endings, and has a work of separation of 3.49 J/m² for this one", "Nb₃S₄ ends, before relaxing and in one cell of its face, in S, S₂ at 0.4 Å, Nb at 0.7 Å, Nb₂ at 1.8 Å"], "other_endings": ["in the same DFT with Nb₃S₄ ending in Nb, S at 0.5 Å, S at 1.4 Å, Nb at 1.9 Å, which ranks 1.07 J/m² behind: contact potential +0.91 eV and work of separation 2.28 J/m², with a bare work function of 3.67 eV for Nb₃S₄ and Nb–Nb nearest across (its joined cell's furthest atom, of Nb, moved 0.37 Å)"], "bonding": "shortest distance across 2.50 Å (Nb–S, the film's atom first); contacts within 1.17 times their covalent radii and 0.7 Å of both atoms' shortest: Nb–S 30.8 per nm² at 2.50–3.06 Å, Nb–Nb 9.2 per nm² at 2.95–3.24 Å", "structure": {"cell_A": [[3.385, 0.0, 0.0], [0.0, 9.586, 0.0], [0.0, 0.0, 40.32]], "symbols": "Nb S S Nb S S S Nb Nb Nb Nb S S S Nb S S Nb S S S Nb Nb Nb Nb S S S Nb Nb Nb Nb Nb Nb Nb Nb Nb Nb Nb Nb Nb Nb Nb Nb Nb Nb Nb Nb", "substrate_atoms": 28, "positions_from_the_learned_potential_A": [[0.85, 5.41, 7.41], [0.85, 3.07, 7.63], [2.54, 6.63, 8.68], [2.54, 4.14, 9.1], [2.54, 1.96, 10.57], [0.85, 4.81, 10.97], [0.85, 8.52, 11.08], [2.54, 6.75, 11.31], [0.85, 1.28, 12.22], [2.54, 3.54, 12.48], [0.85, 7.66, 13.41], [2.54, 5.89, 13.64], [2.54, 9.59, 13.74], [0.85, 2.86, 14.12], [0.85, 0.68, 15.57], [0.85, 7.82, 16.03], [2.54, 1.76, 16.98], [2.54, 8.91, 17.44], [2.53, 6.75, 18.89], [0.84, 0.01, 19.26], [0.84, 3.71, 19.27], [2.54, 1.91, 19.54], [0.84, 6.01, 20.5], [2.53, 8.41, 20.74], [0.84, 3.0, 21.64], [2.53, 1.19, 22.01], [2.53, 4.85, 22.1], [0.84, 7.6, 22.4], [0.83, 5.5, 32.91], [2.53, 5.49, 30.77], [0.84, 5.49, 28.51], [2.53, 5.48, 26.22], [0.84, 5.48, 23.91], [0.83, 0.7, 32.91], [2.53, 0.7, 30.77], [0.84, 0.7, 28.51], [2.54, 0.71, 26.27], [0.84, 0.71, 23.93], [2.53, 7.89, 32.91], [0.84, 7.89, 30.77], [2.54, 7.89, 28.51], [0.84, 7.88, 26.33], [2.53, 7.95, 24.2], [2.53, 3.1, 32.91], [0.84, 3.1, 30.77], [2.54, 3.1, 28.51], [0.84, 3.1, 26.24], [2.53, 3.03, 24.04]], "relaxed_positions_A": [[0.85, 5.41, 7.41], [0.85, 3.07, 7.63], [2.54, 6.63, 8.68], [2.54, 4.14, 9.1], [2.54, 1.96, 10.57], [0.85, 4.81, 10.97], [0.85, 8.52, 11.08], [2.54, 6.75, 11.31], [0.85, 1.28, 12.22], [2.54, 3.54, 12.48], [0.85, 7.66, 13.41], [2.54, 5.89, 13.64], [2.54, 9.59, 13.74], [0.85, 2.86, 14.12], [0.85, 0.68, 15.57], [0.85, 7.82, 16.03], [2.54, 1.76, 16.98], [2.54, 8.91, 17.44], [2.54, 6.73, 18.91], [0.85, -0.01, 19.27], [0.85, 3.7, 19.29], [2.54, 1.92, 19.55], [0.85, 6.02, 20.53], [2.54, 8.36, 20.75], [0.85, 3.0, 21.66], [2.54, 1.19, 22.01], [2.54, 4.82, 22.12], [0.85, 7.58, 22.42], [0.84, 5.45, 32.89], [2.54, 5.45, 30.75], [0.85, 5.45, 28.49], [2.54, 5.43, 26.26], [0.85, 5.45, 23.91], [0.84, 0.66, 32.89], [2.54, 0.65, 30.75], [0.85, 0.65, 28.49], [2.54, 0.68, 26.29], [0.85, 0.67, 23.91], [2.53, 7.85, 32.89], [0.84, 7.84, 30.75], [2.54, 7.84, 28.49], [0.85, 7.85, 26.35], [2.54, 7.93, 24.23], [2.53, 3.05, 32.89], [0.84, 3.05, 30.75], [2.54, 3.05, 28.49], [0.85, 3.05, 26.28], [2.54, 3.01, 24.07]], "largest_force_eV_per_A": 0.021}, "run_times": ["structure search with the learned potential PET-MAD and D3 (48 atoms): 107 s on 16 vCPUs (AMD EPYC).", "r²SCAN+rVV10 relaxation of a slab in our DFT code, 5 runs (20 to 48 atoms): 25 to 112 s each on 16 vCPUs (AMD EPYC, Intel Xeon).", "r²SCAN+rVV10 single point of a slab in our DFT code, 5 runs (20 to 48 atoms): 20 to 84 s each on 16 vCPUs (AMD EPYC)."]}